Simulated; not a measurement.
{"formula": "AlF3", "space_group": "R-3c", "property": "a dopant's or impurity's charge states, levels and formation energy", "of": {"defect": "Br on F's site"}, "series": ["Guests on F's site in AlF3 (R-3c)", "Br on F's site in different crystals"], "results": {"r²SCAN": {"method": {"name": "r²SCAN supercell at one k-point, searched from several starting structures in PBEsol, corrected for its size, and set against HSE06's band edges", "program": "VASP 6.6.1 for the supercells and the alignment of the band edges, and our DFT code for the host's permittivities, gap in HSE06 and competing phases, with our own scripts for the search, the relaxations and the size correction", "known_error": "As it's run here, against 16 measured levels of s and p elements on a site (12 in Si or Ge), this method was 0.09 eV off on average, or 7% of the gap (34% at worst), where guessing mid-gap is 31% off. That passed our mark. It gave no value for 2 more. The tests of the method as it's run here weren't blind: the calculation, and our rules for which values count, were refined after results on those cases had been seen, though nothing was fitted to them. Formation energies were checked only for 8 interstitial 3d metals in Si, and were 0.43 eV (16%) from measured ones on average, and mostly too low.", "formation_energies": "They are VASP's, all lowered by 0.07 eV, which is our DFT code's difference from it on single points at a charge of 0, each with its own elements. That is because VASP's PAW files here are lighter. At a charge of +3 the shifted energy still lies about 0.17 eV above our DFT code's."}, "values": {"host_band_gap_in_HSE06_eV": 10.52, "stable_charges": [3, 2, 1, 0], "transition_levels": [{"charges": "+3/+2", "above_valence_band_eV": 0.33, "below_conduction_band_eV": 10.19}, {"charges": "+2/+1", "above_valence_band_eV": 1.82, "below_conduction_band_eV": 8.69}, {"charges": "+1/0", "above_valence_band_eV": 3.33, "below_conduction_band_eV": 7.18}], "formation_energy_with_fermi_level_at_valence_band_top_eV": {"+4": -2.58, "+3": -3.14, "+2": -2.82, "+1": -1.0, "0": 2.34}, "formation_energy_with_fermi_level_in_mid_gap_eV": 2.34, "growth_for_these_energies": {"favours_the_defect": "most", "chemical_potentials_from_elements_at_0_K_eV": {"Br": -1.67, "F": -5.17}, "in_equilibrium_with": ["solid AlBr₃ from the Materials Project"]}, "unpaired_electrons": {"+3": 1, "+2": 0, "+1": 1, "0": 0}, "capture_of_a_carrier": {"charge_before": 1, "captures": "electron", "zero_phonon_line_eV": 7.18, "relaxation_energy_eV": 1.63, "mean_phonon_energy_meV": 63, "huang_rhys_factor": 25.8, "classical_barrier_to_nonradiative_capture_eV": 4.73, "emission_peak_if_radiative_eV": 5.55, "emission_width_at_300_K_eV": 0.82}}, "bader_charges": {"method": "Bader's partition of r²SCAN's density in our DFT code, on VASP's structures and spins, in units of e. They are usually much smaller than formal charges.", "by_the_cell's_charge": {"+3": {"guest": 1.02, "atom_that_it_replaces": -0.89, "nearest_neighbours": [{"element": "F", "count": 2, "mean_charge": -0.67, "in_the_perfect_crystal": -0.89}]}, "+2": {"guest": 0.48, "atom_that_it_replaces": -0.89, "nearest_neighbours": [{"element": "F", "count": 2, "mean_charge": -0.69, "in_the_perfect_crystal": -0.89}]}, "+1": {"guest": -0.07, "atom_that_it_replaces": -0.89, "nearest_neighbours": [{"element": "Al", "count": 2, "mean_charge": 2.64, "in_the_perfect_crystal": 2.66}, {"element": "F", "count": 8, "mean_charge": -0.87, "in_the_perfect_crystal": -0.89}]}, "0": {"guest": -0.75, "atom_that_it_replaces": -0.89, "nearest_neighbours": [{"element": "Al", "count": 2, "mean_charge": 2.63, "in_the_perfect_crystal": 2.66}, {"element": "F", "count": 6, "mean_charge": -0.9, "in_the_perfect_crystal": -0.89}]}}}, "second_code": {"method": "Our DFT code repeated the stable states in r²SCAN as single points on VASP's structures and spins, with its own PAW files and its own energies of the elements. It then searched each for a lower electronic state, with the spin free and the atoms held. The structures, the band edges, any change in a larger supercell and any hydrogen-like estimate are taken from the first calculation, so those aren't checked.", "levels_above_valence_band": {"(+3/+2)": {"VASP_eV": 0.33, "dft_eV": 0.36, "difference_as_percent_of_the_gap": 0.3}, "(+2/+1)": {"VASP_eV": 1.82, "dft_eV": 1.92, "difference_as_percent_of_the_gap": 1.0}, "(+1/0)": {"VASP_eV": 3.33, "dft_eV": 3.36, "difference_as_percent_of_the_gap": 0.3}}, "formation_energy_from_the_elements_in_mid_gap": {"VASP_eV": 5.91, "dft_eV": 5.83, "difference_as_percent": -1.3}, "search_by_charge": {"+3": "It found no state more than 0.05 eV lower.", "+2": "It found no state more than 0.05 eV lower.", "+1": "It found no state more than 0.05 eV lower.", "0": "It found no state more than 0.05 eV lower."}}, "g0w0": {"method": "Our DFT code ran G₀W₀ from r²SCAN, without spin–orbit coupling, on the host's own cell, with a k-mesh of 3×3×3, and on the defect's closed shells, with the supercell's 64 sites and one k-point. A closed shell's quasiparticle gives the level with the atoms held, and our own code corrects that for the cell's size, taking its charge as a point. VASP's energy of the relaxation that follows is added where an electron leaves, and subtracted where one arrives. A level that takes several electrons at once is the mean of its steps. These levels weren't converged in the cell's size or checked against measurements, and a d or f level can depend strongly on the functional from which G₀W₀ starts.", "host's_gap_eV": 13.68, "levels": {"(+3/+2)": {"r²SCAN's_level_as_percent_of_HSE06's_gap": 3, "G₀W₀'s_level_above_its_valence_band_eV": 1.07, "as_percent_of_its_gap": 8, "steps": [{"from_charge": 2, "to_charge": 3, "G₀W₀'s_level_with_the_atoms_held_eV": 0.03, "r²SCAN's_relaxation_energy_eV": 1.04}]}, "(+2/+1)": {"r²SCAN's_level_as_percent_of_HSE06's_gap": 17, "G₀W₀'s_level_above_its_valence_band_eV": 3.49, "as_percent_of_its_gap": 25, "steps": [{"from_charge": 2, "to_charge": 1, "G₀W₀'s_level_with_the_atoms_held_eV": 6.81, "r²SCAN's_relaxation_energy_eV": 3.32}]}, "(+1/0)": {"r²SCAN's_level_as_percent_of_HSE06's_gap": 32, "G₀W₀'s_level_above_its_valence_band_eV": 5.04, "as_percent_of_its_gap": 37, "steps": [{"from_charge": 0, "to_charge": 1, "G₀W₀'s_level_with_the_atoms_held_eV": 3.57, "r²SCAN's_relaxation_energy_eV": 1.47}]}}}}, "HSE06": {"method": {"name": "HSE06 supercell at one k-point, with the atoms relaxed from where r²SCAN left them after a search in PBEsol, and also from where the other hybrid did, and corrected for its size", "program": "Our DFT code, after the semilocal runs in VASP 6.6.1, with our own scripts for the search, the relaxations and the size correction", "known_error": "As it's run here, against 18 measured levels of s and p elements on a site (13 in Si or Ge), this method was 0.08 eV off on average, or 9% of the gap (36% at worst), and mostly too high, where guessing mid-gap is 32% off. That passed our mark. The tests of the method as it's run here weren't blind: the calculation, and our rules for which values count, were refined after results on those cases had been seen, though nothing was fitted to them."}, "values": {"host_band_gap_eV": 10.54, "stable_charges": [3, 2, 1, 0], "transition_levels": [{"charges": "+3/+2", "above_valence_band_eV": 0.2, "below_conduction_band_eV": 10.34}, {"charges": "+2/+1", "above_valence_band_eV": 1.95, "below_conduction_band_eV": 8.6}, {"charges": "+1/0", "above_valence_band_eV": 3.27, "below_conduction_band_eV": 7.27}], "capture_of_a_carrier": {"charge_before": 1, "captures": "electron", "zero_phonon_line_eV": 7.27, "relaxation_energy_eV": 1.74, "mean_phonon_energy_meV": 62, "huang_rhys_factor": 28.0, "classical_barrier_to_nonradiative_capture_eV": 4.38, "emission_peak_if_radiative_eV": 5.53, "emission_width_at_300_K_eV": 0.85}}}, "DD-RSH-CAM": {"method": {"name": "DD-RSH-CAM supercell at one k-point, with the atoms relaxed from where r²SCAN left them after a search in PBEsol, and corrected for its size", "program": "Our DFT code, after the semilocal runs in VASP 6.6.1, with our own scripts for the search, the relaxations and the size correction", "known_error": "As it's run here, against 16 measured levels of s and p elements on a site (13 in Si or Ge), this method was 0.10 eV off on average, or 10% of the gap (42% at worst), and mostly too high, where guessing mid-gap is 31% off. That passed our mark. It gave no value for 2 more. The tests of the method as it's run here weren't blind: the calculation, and our rules for which values count, were refined after results on those cases had been seen, though nothing was fitted to them."}, "values": {"stable_charges": null, "transition_levels": null}}}, "agreement": "The functionals r²SCAN and HSE06 agree that this defect can turn positive (a donor level), and that it is stable at a charge of +3, +2, +1 and 0. A level counts here however deep it is, and needn't dope the crystal. The defect has no settled list of charges in DD-RSH-CAM. Of the levels that can be compared, (+2/+1) differs most: r²SCAN and HSE06 put it 17% and 19% of the way up their gaps, and differ by 2% of the gap. Levels that aren't settled in DD-RSH-CAM are left out of this comparison, and may differ more. These results aren't independent: the hybrids start from r²SCAN's structures and spins, or from each other's, and try no other charge, and r²SCAN takes HSE06's band edges.", "formation_energy_from_the_elements_in_mid_gap": {"about": "The guest comes from its element at 0 K, and any atom that it replaces returns to its own, so no compound limits their chemical potentials. The Fermi level is in the middle of HSE06's gap, and each method has its own lowest charge there. The elements have r²SCAN's structures and magnetic orders in each method, but for weak moments and moves worth under 0.05 eV, and any change that r²SCAN found in a larger supercell is added in each. Unless it's noted otherwise, the r²SCAN and rev-vdW-DF2 values are VASP's, shifted by our DFT code's difference from it on single points in r²SCAN. The HSE06 value comes from the same code and supercells as its levels, with no dispersion forces. The rev-vdW-DF2 value comes from single points in VASP on r²SCAN's structures and spins, at each charge within 0.5 eV of the lowest in r²SCAN. HSE06's and rev-vdW-DF2's formation energies haven't been checked against measurements.", "r²SCAN": {"program": "VASP, shifted towards our DFT code", "charge": 0, "energy_eV": 5.83}, "HSE06": {"program": "our DFT code", "charge": 0, "energy_eV": 5.82, "by_charge_with_fermi_level_at_valence_band_top_eV": {"+3": 0.39, "+2": 0.59, "+1": 2.54, "0": 5.82}}, "rev-vdW-DF2": {"program": "VASP, shifted towards our DFT code", "charge": 0, "energy_eV": 5.66}, "agreement": {"on_the_sign": "they agree", "spread_eV": 0.17, "spread_as_percent_of_the_mean_size": 3}}, "explaining_quantities": {"about": "These are for the first supercell, and the charges that came out stable, except those whose energy is only an estimate. Each functional relaxes from the last one's structure, and stops once it's predicted to gain under 8 meV more (16 in r²SCAN, after its first step), so distances may be a few hundredths of an Å off its own minimum, or still the last one's. One k-point can split bonds that should be equal, by as much as 6% for a soft centre in a narrow gap, and so a splitting of that size doesn't show a real distortion. A guest's move off its site may be false too. Orbitals are Kohn–Sham ones at the supercell's one k-point, which misses the band edges, and count from that functional's own valence-band top with no correction for the cell's charge, so they aren't transition levels. The nearest atoms needn't all be bonded.", "host_band_edges_on_r²SCAN's_structure_with_the_mean_potentials_aligned": {"r²SCAN": {"valence_band_top_eV": 0.0, "conduction_band_bottom_eV": 9.08}, "HSE06": {"valence_band_top_eV": -1.18, "conduction_band_bottom_eV": 9.34}}, "host_static_permittivity_in_r²SCAN_principal_values": [4.7, 4.7, 5.0], "r²SCAN": {"moments_and_shares": "within VASP's atomic spheres", "nearest_atoms_of_the_replaced_atom_Å": {"Al": [1.8, 1.8]}, "by_charge": {"+3": {"nearest_atoms_Å": {"F": [2.04, 2.04, 2.5, 2.5, 2.52, 2.54]}, "guest_off_its_site_Å": 1.45, "largest_move_of_a_host_atom_Å": 0.49, "the_cell's_moment_μB": 1, "moment_on_the_guest_μB": 0.56, "highest_filled_orbital": {"eV": 0.08, "percent_on_the_guest": 38}, "lowest_empty_orbital": {"eV": 1.32, "percent_on_the_guest": 60}}, "+2": {"nearest_atoms_Å": {"F": [2.05, 2.06]}, "guest_off_its_site_Å": 1.18, "largest_move_of_a_host_atom_Å": 0.54, "the_cell's_moment_μB": 0, "highest_filled_orbital": {"eV": 0.74, "percent_on_the_guest": 54}, "lowest_empty_orbital": {"eV": 3.49, "percent_on_the_guest": 60}}, "+1": {"nearest_atoms_Å": {"Al": [2.43, 2.43], "F": [2.54, 2.54, 2.64, 2.65, 2.68, 2.68, 2.87, 2.87]}, "guest_off_its_site_Å": 0.84, "largest_move_of_a_host_atom_Å": 0.32, "the_cell's_moment_μB": 1, "moment_on_the_guest_μB": 0.61, "highest_filled_orbital": {"eV": 0.95, "percent_on_the_guest": 48}, "lowest_empty_orbital": {"eV": 2.64, "percent_on_the_guest": 71}}, "0": {"nearest_atoms_Å": {"Al": [2.28, 2.29], "F": [2.67, 2.7, 2.74, 2.74, 2.76, 2.78]}, "guest_off_its_site_Å": 0.72, "largest_move_of_a_host_atom_Å": 0.35, "the_cell's_moment_μB": 0, "highest_filled_orbital": {"eV": 2.72, "percent_on_the_guest": 76}, "lowest_empty_orbital": {"eV": 9.72, "percent_on_the_guest": 2}}}}, "HSE06": {"moments_and_shares": "Hirshfeld's and Voronoi's, in our DFT code", "nearest_atoms_of_the_replaced_atom_Å": {"Al": [1.8, 1.8]}, "by_charge": {"+3": {"nearest_atoms_Å": {"F": [1.98, 1.98]}, "guest_off_its_site_Å": 1.47, "largest_move_of_a_host_atom_Å": 0.54, "the_cell's_moment_μB": 1, "moment_on_the_guest_μB": 0.65, "highest_filled_orbital": {"eV": 0.4, "percent_on_the_guest": 51}, "lowest_empty_orbital": {"eV": 2.81, "percent_on_the_guest": 61}}, "+2": {"nearest_atoms_Å": {"F": [2.01, 2.02]}, "guest_off_its_site_Å": 1.21, "largest_move_of_a_host_atom_Å": 0.58, "the_cell's_moment_μB": 0, "highest_filled_orbital": {"eV": 1.15, "percent_on_the_guest": 56}, "lowest_empty_orbital": {"eV": 5.66, "percent_on_the_guest": 55}}, "+1": {"nearest_atoms_Å": {"Al": [2.43, 2.44], "F": [2.51, 2.51, 2.62, 2.63, 2.66, 2.66, 2.86, 2.86]}, "guest_off_its_site_Å": 0.87, "largest_move_of_a_host_atom_Å": 0.31, "the_cell's_moment_μB": 1, "moment_on_the_guest_μB": 0.73, "highest_filled_orbital": {"eV": 1.49, "percent_on_the_guest": 50}, "lowest_empty_orbital": {"eV": 4.33, "percent_on_the_guest": 69}}, "0": {"nearest_atoms_Å": {"Al": [2.28, 2.29], "F": [2.67, 2.68, 2.72, 2.73, 2.75, 2.75]}, "guest_off_its_site_Å": 0.75, "largest_move_of_a_host_atom_Å": 0.34, "the_cell's_moment_μB": 0, "highest_filled_orbital": {"eV": 3.24, "percent_on_the_guest": 73}, "lowest_empty_orbital": {"eV": 11.17, "percent_on_the_guest": 2}}}}}, "structure": {"host": {"relaxed_in": "r²SCAN", "relaxed_by": "our DFT code", "cell": {"a": 4.884, "c": 12.484}, "sites": [["Al", "6b", 0, 0, 0], ["F", "18e", 0.4135, 0, 0.25]], "starting_structure": "a measured one from the Crystallography Open Database"}, "defect_in_r²SCAN": {"supercell_vectors_Å": [[-4.884, -8.459, 0.0], [-9.768, 0.0, 0.0], [-4.884, -2.82, -8.323]], "the_16_nearest_atoms_from_the_guest_by_charge_Å": {"+3": [["F", -0.02, -1.15, 1.68], ["F", -0.02, 1.16, -1.67], ["F", 0.54, -1.17, -2.14], ["F", 0.54, 1.18, 2.14], ["F", -1.63, -1.92, -0.03], ["F", -1.63, 1.94, 0.03], ["F", 0.86, -2.51, -0.12], ["F", 0.86, 2.52, 0.14], ["F", -1.91, -0.41, -2.04], ["F", -1.91, 0.42, 2.05], ["Al", 2.06, -1.68, -1.22], ["Al", 2.06, 1.7, 1.23], ["Al", -0.6, -2.99, 0.97], ["Al", -0.59, 3.0, -0.97], ["Al", -0.6, -0.09, -3.22], ["Al", -0.6, 0.11, 3.22]], "+2": [["F", -0.15, 1.15, -1.69], ["F", -0.15, -1.16, 1.69], ["Al", 1.67, 1.66, 1.22], ["Al", 1.67, -1.68, -1.23], ["F", 0.29, 1.28, 2.33], ["F", 0.28, -1.3, -2.33], ["F", -1.92, 1.89, -0.03], ["F", -1.91, -1.91, 0.01], ["F", 0.56, 2.66, 0.18], ["F", 0.57, -2.67, -0.17], ["F", -2.14, 0.41, 2.02], ["F", -2.14, -0.43, -2.04], ["Al", -0.85, 2.96, -0.97], ["Al", -0.85, -2.98, 0.95], ["F", 2.59, 0.34, 1.98], ["F", 2.58, -0.36, -2.0]], "+1": [["Al", 1.31, -1.65, -1.21], ["Al", 1.31, 1.65, 1.21], ["F", -0.67, 1.37, -2.03], ["F", -0.67, -1.37, 2.03], ["F", -0.09, -1.26, -2.32], ["F", -0.09, 1.26, 2.33], ["F", 0.25, -2.66, -0.1], ["F", 0.25, 2.67, 0.11], ["F", -2.2, 1.83, -0.02], ["F", -2.2, -1.84, 0.02], ["F", 2.26, -0.37, -2.03], ["F", 2.26, 0.37, 2.03], ["F", 2.6, -1.74, 0.02], ["F", 2.61, 1.74, -0.01], ["F", -2.51, 0.38, 2.04], ["F", -2.52, -0.39, -2.05]], "0": [["Al", 1.14, 1.6, 1.15], ["Al", 1.14, -1.6, -1.17], ["F", -0.24, 1.28, 2.33], ["F", -0.24, -1.29, -2.36], ["F", 0.14, -2.73, -0.1], ["F", 0.14, 2.73, 0.08], ["F", -0.87, -1.48, 2.16], ["F", -0.87, 1.48, -2.19], ["F", -2.31, 1.82, -0.04], ["F", -2.32, -1.83, 0.0], ["F", 2.15, 0.39, 2.05], ["F", 2.15, -0.4, -2.08], ["F", 2.52, -1.76, -0.02], ["F", 2.52, 1.76, -0.01], ["Al", -1.29, -2.87, 1.05], ["Al", -1.29, 2.87, -1.07]]}}}, "notes": {"on all the methods": ["Charges from +6 to −2 were calculated, in a supercell of 64 atoms whose images lie 9.8 Å apart. There, at one mean-value k-point, away from Γ, VASP relaxed 83 defect structures with PBEsol, and then, with r²SCAN, the best at each charge that the defect held. A relaxation stops, often at its first step in the second functional, once it is predicted to gain under 4 meV more in the first or 8 meV in the second (16 after its first step), and that gain is counted. One that runs out of steps may have up to 50 meV left. The size correction (after Kumagai and Oba) uses a static permittivity of 4.7 to 5.0 by axis. Of the structures in PBEsol, 32 began from random distortions, at charges of +3, +2, +1 and 0. Where PBEsol left other forms near the best there, the lowest few were relaxed in r²SCAN too. Last, eight in PBEsol began from the best structure of a nearby charge. That stage found no clearly lower state that is counted. Its best at +6 was so far from stable in PBEsol that it was taken no further.", "With r²SCAN, VASP also ran the states that are stable or nearly so in a larger supercell, of 152 atoms whose images lie 12.5 Å apart, but not every run there finished and came to rest. So they all keep the first cell's energies.", "An electron that might trap itself beside it wasn't sought.", "Every value leaves out spin–orbit coupling, which in r²SCAN hardly changes the host's gap.", "The host was relaxed with its symmetry kept. On a coarser k-mesh that both codes took, VASP's gap with the supercell's PAW files differs from our DFT code's in HSE06 by −0.041 eV (−0.4%), and in DD-RSH-CAM by −0.172 eV (−1.1%). The conduction-band bottom is set by our DFT code's gap, so depths below it from VASP's cells would change by as much against VASP's own.", "DD-RSH-CAM's share of exact exchange comes from the electronic permittivity in r²SCAN, and wasn't made self-consistent. Fitted to the screening in the random-phase approximation on r²SCAN's bands, its inverse range is 1.55 Å⁻¹.", "The search can still miss a lower structure. In 91 settled defects of a random sample, twelve further random starting structures at each charge that they held lowered the least energy at some Fermi level by over 0.1 eV in 11, in r²SCAN's first supercell. The median of those falls was 0.4 eV (17% of the gap), and the largest 1.9 eV. Counting unstable charges too, 27 of 424 states fell by over 0.1 eV. This record's values include no such further random structures.", "To scale any error here, 0.1 eV is 0.95% of this crystal's gap in HSE06. The tests and other runs of ours that the methods' notes cite mostly used earlier builds of the programs."], "on r²SCAN": ["Aligned by the mean electrostatic potential, HSE06's valence-band top lies 1.18 eV below r²SCAN's, and its conduction-band bottom 0.26 eV above r²SCAN's, whose gap is 9.08 eV with the supercell's settings. Unless it is said below, a deep level stays put while those edges move, so its depth changes by that edge's shift.", "At a charge of 0, it has 2 Al at 2.29 Å and 6 F at 2.67 to 2.78 Å, where F had 2 Al at 1.80 Å and 5 F at 2.55 to 2.98 Å, and lies 0.7 Å off the site. At a charge of +1, with one unpaired electron and 71% of the atoms' spin on one Br, it has 2 Al at 2.43 Å and 8 F at 2.54 to 2.87 Å, where F had 2 Al at 1.80 Å and 4 F at 2.55 Å, and lies 0.8 Å off the site. At a charge of +2, it has 2 F at 2.05 Å, where F had 2 Al at 1.80 Å (of which 2 Al are now 2.66 Å away), and lies 1.2 Å off the site. At a charge of +3, with one unpaired electron and 60% of the atoms' spin on one Br, it has 2 F at 2.04 Å, where F had 2 Al at 1.80 Å (of which 2 Al are now 2.93 Å away), and lies 1.5 Å off the site.", "At a charge of +4 it or the atoms near it can rearrange, but the best such structure that was found misses being stable by 0.56 eV where it comes nearest: it has 5 F at 1.90 to 2.22 Å, where F had 2 Al at 1.80 Å (of which 2 Al are now 3.03 to 3.27 Å away), and lies 1.9 Å off the site, and one F atom has moved 2.4 Å towards the defect's site.", "At a charge of +1 the defect can capture an electron from the conduction-band bottom, which frees 7.18 eV. The atoms then move, by 2.1 amu^½ Å in mass-weighted distance, and give 1.63 eV to phonons, so the emission peaks at 5.55 eV. Of that relaxation, 0.66 eV is the correction for the cell's size, mostly for the ions' polarisation beyond it. The motion and its forces are only those within the cell. By the forces that set off that motion, the phonons' mean energy is 63 meV, and so the Huang–Rhys factor is 26. That makes the band 0.75 eV wide at half its height in the cold, and 0.82 eV at 300 K. The two states' parabolas cross 4.7 eV up, which is the classical barrier to capture without light. Any error in HSE06's gap passes into these energies. Stiff modes rule the phonons' mean energy, so the Huang–Rhys factor is a lower bound. In our tests of an earlier version of this method in GaN, emission peaks were 0.15 to 0.9 eV too low, or 4 to 26% of its gap.", "At a charge of +6 at least one starting structure didn't settle, or moved atoms too far out for this cell, and is left out.", "With the Fermi level at the valence-band top, the formation energy is −1.68 eV at a charge of +5. By these runs that charge is never stable, and in a larger cell the defect may not keep it.", "Br₂ and F₂ are taken as no richer than at 1000 K and 1 bar, and all else is at 0 K. With the Fermi level less than 1.41 eV above the valence-band top its energy is below zero, so it would form until it had pushed the Fermi level back.", "The size correction reaches 7.2 eV, so the energy at a charge of +4, +3 and +2 is less sure. The level (+3/+2) lies inside r²SCAN's own valence band, and would leave the gap if it moved with that edge to HSE06's. By this method, the last hole at a charge of +3 is bound hardly more deeply, if at all, than one that traps itself in the perfect crystal, which gains 1.62 eV with its self-interaction avoided. So it may belong or pass to the host, and that charge may not be stable. HSE06 often makes so wide a gap too narrow, by a few tenths of an eV or, in the widest, by over 2 eV, so levels may lie further from one edge or both than is given, and one just inside the true gap may be missed. The edges' error also passes into the formation energies of charged states, and of those with a shallow or localised carrier.", "The chemical potentials rest on energies at 0 K in r²SCAN, by our DFT code, of the elements, the host and any competing phases, each relaxed within its symmetry and searched for lower magnetic states in small cells. Those phases were picked from lists of known and predicted crystals by earlier calculations and learned potentials' estimates, so one may have been missed. Unmeasured cells that seem to be only the host with a little of the guest weren't counted.", "The formation energy depends only on the difference between the two chemical potentials, and other pairs may give the same.", "The potentials depend on a compound that is made of molecules, and is counted as a solid at 0 K. If it's a gas in a real growth, the defect's cost could differ by an eV or more.", "Only the nearest neighbours are listed, so longer bonds may be left out."], "on HSE06": ["Our DFT code then relaxed the perfect cell and eight of the defect's structures in HSE06, on the same lattice. The perfect cell's atoms moved by up to 0.01 Å, which gained 0.02 eV, and the defect's structures were given the same moves beforehand. The valence-band top and the gap of 10.54 eV are HSE06's by our DFT code for the crystal's own cell, whose atoms were relaxed likewise, but on a k-mesh and with its symmetry kept. That widened the gap by 0.03 eV.", "At each structure's end our DFT code searched for a lower electronic state, with the net spin free. The atoms were held in that search, so it can miss a state that is lower only once they have moved. For the states that count it found none more than 0.03 eV lower.", "At a charge of +3 the defect was also relaxed from the structure and spin that it has in DD-RSH-CAM, which gave no clearly lower state that it holds tightly. At a charge of +2 the defect was also relaxed from the structure and spin that it has in DD-RSH-CAM, which gave no clearly lower state that it holds tightly.", "As the Fermi level rises through the gap, the defect's charge goes from +3 to +2, then +1, then 0. (+3/+2) lies 0.20 eV above the valence-band top and 10.34 eV below the conduction-band bottom. (+2/+1) lies 1.95 eV above the valence-band top and 8.60 eV below the conduction-band bottom. (+1/0) lies 3.27 eV above the valence-band top and 7.27 eV below the conduction-band bottom. No negative state was found to be stable in the gap.", "Counting from the valence-band top, the study from r²SCAN's energies, in HSE06's gap of 10.52 eV on r²SCAN's structure, has (+3/+2) at 0.32 eV; (+2/+1) at 1.82 eV; (+1/0) at 3.33 eV.", "At a charge of 0, it has 2 Al at 2.29 Å and 6 F at 2.67 to 2.75 Å, where F had 2 Al at 1.80 Å and 4 F at 2.55 Å, and lies 0.7 Å off the site. At a charge of +1, with one unpaired electron and 73% of the atoms' spin on one Br, it has 2 Al at 2.43 Å and 8 F at 2.51 to 2.86 Å, where F had 2 Al at 1.80 Å and 4 F at 2.55 Å, and lies 0.9 Å off the site. At a charge of +2, it has 2 F at 2.01 Å, where F had 2 Al at 1.80 Å (of which 2 Al are now 2.67 Å away), and lies 1.2 Å off the site. At a charge of +3, with one unpaired electron and 66% of the atoms' spin on one Br, it has 2 F at 1.98 Å, where F had 2 Al at 1.80 Å (of which 2 Al are now 2.93 Å away), and lies 1.5 Å off the site.", "At a charge of +4 it can rearrange, but the best such structure that was found misses being stable by 0.39 eV where it comes nearest: it has 5 F at 1.85 to 2.24 Å, where F had 2 Al at 1.80 Å (of which 2 Al are now 3.05 to 3.26 Å away), and lies 1.9 Å off the site, and one F atom has moved 2.5 Å towards the defect's site.", "The defect's own relaxation in HSE06 gained 0.08 eV at +4, 0.05 eV at +3, 0.04 eV at +2, 0.01 eV at +1 and 0.01 eV at 0.", "At a charge of +1 the defect can capture an electron from the conduction-band bottom, which frees 7.27 eV. The atoms then move, by 2.2 amu^½ Å in mass-weighted distance, and give 1.74 eV to phonons, so the emission peaks at 5.53 eV. Of that relaxation, 0.66 eV is the correction for the cell's size, mostly for the ions' polarisation beyond it. The motion and its forces are only those within the cell. By the forces that set off that motion, the phonons' mean energy is 62 meV, and so the Huang–Rhys factor is 28. That makes the band 0.78 eV wide at half its height in the cold, and 0.85 eV at 300 K. The two states' parabolas cross 4.4 eV up, which is the classical barrier to capture without light. Any error in HSE06's gap passes into these energies. Stiff modes rule the phonons' mean energy, so the Huang–Rhys factor is a lower bound. This hybrid's light, as it's calculated here, wasn't checked against measurement.", "At a charge of +6 at least one starting structure didn't settle, or moved atoms too far out for this cell, and is left out. That near the valence-band top, and at so high a charge, (+3/+2) may not lie in the gap at all, given the error of the correction for the cell's size.", "These further numbers aren't settled. A state at a charge of +5 isn't counted, since in the hybrid even the atoms far from the defect moved a long way. If it is counted, then by HSE06's own states, at +5, +4, +3, +2, +1 and 0, the uncounted state at a charge of +5 misses being stable by 1.01 eV.", "In the study in r²SCAN, the last hole at a charge of +3 is bound hardly more deeply, if at all, than one that traps itself in the perfect crystal, which gains 1.62 eV with its self-interaction avoided. So it may belong or pass to the host, and that charge may not be stable. HSE06 often makes so wide a gap too narrow, by a few tenths of an eV or, in the widest, by over 2 eV, so levels may lie further from one edge or both than is given, and one just inside the true gap may be missed.", "Only the nearest neighbours are listed, so longer bonds may be left out."], "on DD-RSH-CAM": ["Our DFT code then relaxed the perfect cell and six of the defect's structures in DD-RSH-CAM, on the same lattice. The perfect cell's atoms moved by up to 0.14 Å, which gained 0.98 eV, and the defect's structures were given the same moves beforehand. The valence-band top and the gap of 15.53 eV are DD-RSH-CAM's by our DFT code for the crystal's own cell, whose atoms were relaxed likewise, but on a k-mesh and with its symmetry kept. That widened the gap by 0.12 eV. DD-RSH-CAM's share of exact exchange falls from 100% at short range to 51% at long range, which is the inverse of the crystal's electronic permittivity, and is half way between at 0.3 Å.", "At each structure's end our DFT code searched for a lower electronic state, with the net spin free. The atoms were held in that search, so it can miss a state that is lower only once they have moved. For the states that count it found none more than 0.03 eV lower.", "Its levels in DD-RSH-CAM aren't settled, since not every run finished soundly.", "Counting from the valence-band top, the study from r²SCAN's energies, in HSE06's gap of 10.5 eV, has (+3/+2) at 0.32 eV; (+2/+1) at 1.82 eV; (+1/0) at 3.33 eV. That puts (+3/+2) 10.19 eV, (+2/+1) 8.69 eV and (+1/0) 7.18 eV below HSE06's conduction-band bottom.", "These further numbers aren't settled. States at a charge of +5 and +4 aren't counted, since in the hybrid even the atoms far from the defect moved a long way. If they are counted, then by DD-RSH-CAM's own states, at +5, +4, +3, +2, +1 and 0, (+5/+4) lies 1.04 eV above the valence-band top, (+4/+2) lies 3.36 eV above the valence-band top, (+2/+1) lies 4.90 eV above the valence-band top and (+1/0) lies 6.33 eV above the valence-band top."]}, "run_times": ["HSE06 single point, with a search for lower states, in our DFT code, 2 runs (64 atoms): 109 to 202 s each on 8 vCPUs (AMD EPYC, Intel Xeon).", "HSE06 relaxation, with a search for lower states, in our DFT code, 9 runs (64 atoms): 71 to 1,535 s each on 8 vCPUs (AMD EPYC, Intel Xeon).", "HSE06 band edges of the host in our DFT code (8 atoms): 6 s on 16 vCPUs (AMD EPYC).", "HSE06 relaxation of the host's own cell in our DFT code (8 atoms): 19 s on 8 vCPUs (AMD EPYC).", "HSE06 band edges of the host in our DFT code (8 atoms): 10 s on 8 vCPUs (AMD EPYC).", "DD-RSH-CAM single point, with a search for lower states, in our DFT code (64 atoms): 190 s on 8 vCPUs (AMD EPYC).", "DD-RSH-CAM relaxation, with a search for lower states, in our DFT code, 8 runs (64 atoms): 182 to 1,496 s each on 8 vCPUs (AMD EPYC, Intel Xeon).", "DD-RSH-CAM band edges of the host in our DFT code (8 atoms): 11 s on 16 vCPUs (AMD EPYC).", "DD-RSH-CAM relaxation of the host's own cell in our DFT code (8 atoms): 32 s on 8 vCPUs (AMD EPYC).", "DD-RSH-CAM band edges of the host in our DFT code (8 atoms): 18 s on 8 vCPUs (AMD EPYC).", "HSE06 single point of a reference in our DFT code, 2 runs (2 to 4 atoms): 5 to 15 s each on 8 vCPUs (AMD EPYC).", "r²SCAN single point, with a search for lower states, in our DFT code, 5 runs (64 atoms): 21 to 54 s each on 8 vCPUs (AMD EPYC, Intel Xeon).", "r²SCAN single point of a reference in our DFT code, 2 runs (2 to 4 atoms): 4 to 5 s each on 8 vCPUs (AMD EPYC, Intel Xeon).", "G₀W₀ of the host in our DFT code (8 atoms): 5 s on 16 vCPUs (AMD EPYC).", "G₀W₀ of a doped supercell in our DFT code, 2 runs (64 atoms): 44 to 77 s each on 16 vCPUs (AMD EPYC, Intel Xeon)."]}